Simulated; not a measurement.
{"formula": "Rb6PoO6", "space_group": "R-3", "property": "refractive index and optical absorption", "method": {"name": "r²SCAN by independent particles, moved to HSE06's gap, without excitons, local fields, phonons or spin–orbit coupling", "program": "dft", "known_error": "In our tests on 54 crystals with direct gaps over 1.2 eV, it missed the refractive index measured below the gap by 3% on average, while Abbe numbers were about a quarter too high, and absorption near the edge was often only half the measured."}, "notes": ["If p, d or f levels of Po form a band edge, spin–orbit coupling mixes them, which can brighten a weak or forbidden transition, though not one that parity forbids.", "The onsets share the error of HSE06's gap. In our tests on 150 semiconductors to which it gave 1 to 4 eV, HSE06 missed the measured gap by 0.3 eV on average, and was up to about 1 eV too narrow in ionic ones.", "The remaining notes are on the crystal's structure and ground state.", "Nearly all the compounds of Po from which the hull is built are copies of like elements' compounds, so a missing competing phase is likelier than usual."], "caution": "The crystal's structure or ground state is in some doubt; see the notes after the results.", "structure": {"cell": {"a": 10.456, "c": 8.807}, "sites": [["Rb", "18f", 0.0458, 0.2551, 0.6644], ["Po", "3a", 0, 0, 0], ["O", "18f", 0.0331, 0.1778, 0.1379]], "relaxed_in": "r²SCAN", "starting_structure": "a guess, made by putting other elements into another crystal's structure, with its cell estimated from like compounds, by learned potentials and a fit to DFT's volumes"}, "values": {"refractive_index_at_long_wavelengths": 1.8, "electronic_permittivity": 3.23, "refractive_index_at_589_nm": 1.87, "birefringence_at_long_wavelengths": 0.007, "birefringence_at_589_nm": 0.008, "abbe_number": null, "onset_of_direct_absorption_at_1_per_μm_eV": 3.02, "onset_above_band_gap_eV": 0.5, "onset_of_direct_absorption_at_10_per_μm_eV": 3.33, "direct_absorption_at_589_nm_per_μm": 0, "efficiency_of_an_ideal_solar_cell_0.5_μm_thick_by_direct_absorption_percent": 4.3}, "ground_state": {"method": "r²SCAN", "program": "dft", "energy_above_hull_meV_per_atom": 0, "magnetic_order": "none"}, "notes_on_the_results": {"notes": ["Every transition is moved up by 0.97 eV, which makes the least direct gap 2.54 eV, as in HSE06. That is also its band gap, to within 0.02 eV.", "The transition across r²SCAN's least direct gap, at Γ, is forbidden or nearly so: its Kane energy 2|p|²/m is under 0.01 eV. The first transition at that point whose mean Kane energy is 1 eV or more lies 0.49 eV higher.", "Direct absorption that is under 1 per μm, but can still matter in a thick piece, begins at the least direct gap of 2.54 eV.", "The polarisations' onsets lie close together: their spread, from where one reaches 1 per μm to where all do, is 0.03 eV.", "Up to 10 eV, the mean ε₂, smoothed by 0.1 eV, has 5 peaks, of which the lowest in energy and the most prominent are 2.4 at 3.8 eV, 0.67 at 5.1 eV, 6.2 at 6.9 eV and 3.8 at 9.0 eV.", "The mean index rises by 0.0757 from 656 to 486 nm, for an Abbe number of 11.5, which doesn't count, since the crystal absorbs at or near those wavelengths.", "Sunlight (AM1.5G) offers 6.0 mA/cm² above the band gap of 2.52 eV, of which a film 500 nm thick on a mirror, with no reflection at its front, absorbs 2.2. With only the radiative loss of a perfect absorber with that gap, a film's efficiency would be 4.3%.", "The remaining notes are on the crystal's structure and ground state.", "Spin–orbit coupling narrows the gap in r²SCAN little, if at all. In our tests on such compounds of Pb, Bi or Po, that gap was typically 20 to 30% narrower than HSE06's, which may itself be too wide."]}, "run_times": {"this_property": ["HSE06 single point with band energies (13 atoms, 54 k-points, bands at 2 k-points): 69 s on 16 vCPUs (Intel Xeon).", "r²SCAN single point with independent-particle optics, 2 runs (13 atoms, 80 k-points): 31 s (1 k-point for the optics, 22 empty bands) and 7.7 min (53 empty bands, k·p interpolation between the k-points) on 4 vCPUs (Intel Xeon).", "Together these used 51 vCPU-minutes."]}}